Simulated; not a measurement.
{"material": "Ti₃Au on F-terminated diamond(001)", "family": "contacts to diamond", "design": {"semiconductor": "diamond", "face": "(001)", "contact": "Ti3Au", "termination": "F"}, "name": "Ti₃Au on F-terminated diamond(001)", "semiconductor": "diamond", "semiconductor_face": "(001)", "contact": "Ti3Au", "contact_structure": "relaxed from COD 1510314", "contact_space_group": "Pm-3n", "spin": "none, so any magnetic order is left out", "terminating_element": "F", "segregated_element": null, "method": "Periodic cells of alternating semiconductor and contact, each with two interfaces and its own orientation of the contact, which takes the strain. The learned potential PET-MAD chose each cell's endings and arrangement. Our DFT code then relaxed all but the semiconductor's middle in r²SCAN (PAW, 480 eV). A barrier joins r²SCAN's Fermi level to the bulk's HSE06 band edges through the electrostatic potential in that middle, with spin–orbit coupling in the valence edge. It and the interface energy are means of the cell's two interfaces. The interface energy is against the bulk semiconductor and the strained contact, whose strain energy is the learned potential's, at the chemical potentials given, which are in the middle of any range that is left free, and against the pure element for any added atoms. That with no reservoir has each cell at the potentials that favour it least, of those that the two crystals allow. A relaxation has settled once its forces are under 0.12 eV/Å and the next step promises under 0.03 eV, or once they are under 0.35 eV/Å and two steps have gained under 0.03 eV.", "check_against_measurements": {"summary": "This method failed its comparison with measurements on such contacts. Against published hole barriers of 38 contacts on bare or terminated diamond, it was 0.62 eV off (root mean square), and 0.31 eV too high on average. The difference between two contacts or terminations was 0.66 eV off, which ties with the 0.67 eV of predicting none. Compounds and interface energies are unchecked. That comparison came before terminated faces were made to keep their order, and a rerun of most of those cases was no better. The calculated gap is 5.30 eV, against a measured 5.47 (as quoted by Baumann and Nemanich, Journal of Applied Physics 83, 2072, 1998). So these values are this method's, and aren't known to be a real contact's.", "properties": {}}, "notes": ["with one cell, the barrier is that of the arrangement found, and another search could give a different one", "the interface energy includes the added atoms' binding, against their own gas or crystal, so it can be negative", "every interface is clean and at 0 K; the search lets the outer 3 to 4 Å of each crystal mix, which for a reactive metal can take up most or all of the contact, as that may be only 11 Å thick", "the search is short and can miss the lowest arrangement, and the barriers have no image lowering or band bending", "the k-mesh is shifted to leave out the zone's centre, so states at a band's very edge aren't sampled; a negative barrier means that the Fermi level lies in the band, and its size is rough", "VASP supplied the band edges' small steps from the k-mesh to the true extrema, and the spin–orbit shift", "each face has one terminating atom for each of its outer atoms, and the search favoured arrangements that keep that layer on it under the contact"], "caution": "Some of these results are doubtful; see the notes after them.", "electron_barrier_eV": 0.33, "hole_barrier_eV": 4.96, "hse06_band_gap_eV": 5.3, "interface_energy_J_per_m2": -2.17, "interface_energy_with_no_reservoir_J_per_m2": -2.08, "values_are": "means over the cells", "cells_without_a_result": 0, "barrier_standard_error_eV": 0.23, "barrier_standard_error_is": "from the 0.23 eV by which such a contact's cells usually scatter", "chemical_potentials_against_the_elements_eV": {"C": 0.0, "Ti": -0.27, "Au": -0.8}, "cells": [{"contact_face": "(100)", "contact_strains_percent": [-0.9, -0.9], "area_angstrom2": 25.4, "formula": "C88Au5F8Ti16", "electron_barrier_eV": 0.33, "hole_barrier_eV": 4.96, "interface_energy_J_per_m2": -2.17, "k_mesh": [6, 6, 1], "largest_force_eV_per_angstrom": 0.155, "relaxation_settled": true, "thickest_mixed_layer_angstrom": 0.0, "contact_atoms": 21, "contact_atoms_over_3.6_angstrom_from_the_semiconductors": 21, "structure_from_the_learned_potential": {"lattice_angstrom": [[5.035, 0.0, 0.0], [0.0, 5.035, 0.0], [2.518, -1.281, 37.592]], "species": ["Ti", "Ti", "Ti", "Au", "Ti", "F", "F", "F", "F", "C", "C", "C", "C", "C", "C", "C", "C", "C", "C", "C", "C", "C", "C", "C", "C", "C", "C", "C", "C", "C", "C", "C", "C", "C", "C", "C", "C", "C", "C", "C", "C", "C", "C", "C", "C", "C", "C", "C", "C", "C", "C", "C", "C", "C", "C", "C", "C", "C", "C", "C", "C", "C", "C", "C", "C", "C", "C", "C", "C", "C", "C", "C", "C", "C", "C", "C", "C", "C", "C", "C", "C", "C", "C", "C", "C", "C", "C", "C", "C", "C", "C", "C", "C", "C", "C", "C", "C", "F", "F", "F", "F", "Ti", "Au", "Ti", "Ti", "Ti", "Au", "Ti", "Ti", "Ti", "Ti", "Ti", "Au", "Ti", "Au", "Ti", "Ti"], "cartesian_positions_angstrom": [[5.032, 1.269, -14.518], [1.208, 3.787, -13.266], [3.822, 3.787, -13.267], [2.516, 1.27, -13.226], [5.028, 1.269, -11.986], [1.258, 1.249, -10.113], [3.75, 3.788, -10.104], [3.775, 1.253, -10.113], [1.28, 3.782, -10.108], [4.225, 3.777, -8.812], [0.807, 3.773, -8.814], [0.802, 1.258, -8.786], [4.236, 1.263, -8.788], [1.184, 2.52, -8.02], [1.186, -0.005, -8.026], [3.853, 5.037, -8.025], [3.852, 2.522, -8.018], [2.517, 2.52, -7.204], [2.519, 5.038, -7.208], [5.037, 2.521, -7.028], [0.003, 5.033, -7.035], [2.519, 3.78, -6.277], [2.52, 1.261, -6.277], [5.038, 3.78, -6.174], [0.0, 1.256, -6.176], [1.274, 3.781, -5.335], [3.765, 1.258, -5.335], [1.273, 1.262, -5.338], [3.765, 3.776, -5.338], [1.27, 5.041, -4.448], [1.274, 2.52, -4.449], [3.761, 2.519, -4.448], [3.765, -0.003, -4.448], [2.518, 2.518, -3.561], [2.518, 0.0, -3.561], [0.0, 2.518, -3.561], [0.0, 0.0, -3.561], [2.518, 3.777, -2.67], [2.518, 1.259, -2.67], [0.0, 3.777, -2.67], [0.0, 1.259, -2.67], [3.777, 1.259, -1.78], [3.777, 3.777, -1.78], [1.259, 1.259, -1.78], [1.259, 3.777, -1.78], [3.777, 2.518, -0.89], [3.777, 5.036, -0.89], [1.259, 2.518, -0.89], [1.259, 5.036, -0.89], [0.0, 0.0, 0.0], [0.0, 2.518, 0.0], [2.518, 0.0, 0.0], [2.518, 2.518, 0.0], [0.0, 1.259, 0.89], [0.0, 3.777, 0.89], [2.518, 1.259, 0.89], [2.518, 3.777, 0.89], [1.259, 3.777, 1.78], [1.259, 1.259, 1.78], [3.777, 3.777, 1.78], [3.777, 1.259, 1.78], [1.259, 0.0, 2.67], [1.259, 2.518, 2.67], [3.777, 0.0, 2.67], [3.777, 2.518, 2.67], [2.518, 2.518, 3.561], [2.518, 0.0, 3.561], [5.036, 2.518, 3.561], [5.036, 0.0, 3.561], [0.002, 3.776, 4.444], [5.034, 1.259, 4.444], [2.519, 3.777, 4.454], [2.514, 1.258, 4.453], [3.792, 3.776, 5.336], [3.788, 1.26, 5.335], [1.243, 1.259, 5.338], [1.247, 3.778, 5.339], [3.787, 2.518, 6.224], [3.788, 5.036, 6.222], [1.24, 2.518, 6.226], [1.238, 5.037, 6.228], [2.515, 5.033, 7.062], [2.514, 2.521, 7.062], [5.028, 5.036, 7.167], [5.03, 2.518, 7.165], [2.513, 3.776, 7.924], [2.514, 1.261, 7.916], [5.032, 1.26, 8.093], [5.03, 3.776, 8.092], [3.699, 3.776, 8.909], [3.698, 1.262, 8.905], [1.324, 3.774, 8.911], [1.33, 1.26, 8.906], [1.717, 5.036, 9.673], [3.315, 5.037, 9.675], [1.709, 2.517, 9.699], [3.326, 2.517, 9.699], [3.797, 2.525, 10.993], [1.232, 2.516, 10.99], [1.265, 5.026, 10.999], [3.766, 5.054, 11.001], [2.502, 5.026, 12.872], [5.026, 5.026, 14.112], [1.299, 2.507, 14.151], [3.724, 2.506, 14.149], [2.512, 5.027, 15.399], [2.513, 2.508, 16.678], [5.029, 1.255, 16.658], [5.031, 3.76, 16.658], [2.511, 5.024, 17.942], [1.258, 2.505, 19.238], [3.769, 2.506, 19.237], [5.03, 5.024, 19.237], [2.513, 5.024, 20.529], [2.515, 2.507, 21.798], [5.03, 1.255, 21.816], [5.031, 3.759, 21.815]]}, "structure_relaxed_in_r2scan": {"lattice_angstrom": [[5.035, 0.0, 0.0], [0.0, 5.035, 0.0], [2.529, -1.198, 39.341]], "species": ["Ti", "Ti", "Ti", "Au", "Ti", "F", "F", "F", "F", "C", "C", "C", "C", "C", "C", "C", "C", "C", "C", "C", "C", "C", "C", "C", "C", "C", "C", "C", "C", "C", "C", "C", "C", "C", "C", "C", "C", "C", "C", "C", "C", "C", "C", "C", "C", "C", "C", "C", "C", "C", "C", "C", "C", "C", "C", "C", "C", "C", "C", "C", "C", "C", "C", "C", "C", "C", "C", "C", "C", "C", "C", "C", "C", "C", "C", "C", "C", "C", "C", "C", "C", "C", "C", "C", "C", "C", "C", "C", "C", "C", "C", "C", "C", "C", "C", "C", "C", "F", "F", "F", "F", "Ti", "Au", "Ti", "Ti", "Ti", "Au", "Ti", "Ti", "Ti", "Ti", "Ti", "Au", "Ti", "Au", "Ti", "Ti"], "cartesian_positions_angstrom": [[5.013, 1.196, -15.497], [1.202, 3.714, -14.32], [3.799, 3.714, -14.316], [2.501, 1.196, -14.177], [5.028, 1.197, -13.08], [1.262, 1.258, -10.101], [3.771, 3.775, -10.105], [3.764, 1.26, -10.103], [1.258, 3.78, -10.1], [4.222, 3.777, -8.835], [0.81, 3.777, -8.83], [0.81, 1.26, -8.825], [4.226, 1.259, -8.829], [1.182, 2.519, -8.021], [1.179, -0.001, -8.02], [3.853, 5.035, -8.025], [3.857, 2.519, -8.024], [2.52, 2.516, -7.21], [2.518, 5.034, -7.21], [5.037, 2.518, -7.037], [-0.004, 5.036, -7.037], [2.517, 3.775, -6.282], [2.519, 1.257, -6.282], [5.034, 3.777, -6.182], [-0.0, 1.259, -6.183], [1.27, 3.776, -5.34], [3.766, 1.257, -5.34], [1.27, 1.26, -5.341], [3.764, 3.776, -5.339], [1.272, 5.036, -4.453], [1.273, 2.518, -4.452], [3.762, 2.516, -4.452], [3.763, -0.001, -4.452], [2.518, 2.518, -3.561], [2.518, 0.0, -3.561], [0.0, 2.518, -3.561], [0.0, 0.0, -3.561], [2.518, 3.777, -2.67], [2.518, 1.259, -2.67], [0.0, 3.777, -2.67], [0.0, 1.259, -2.67], [3.777, 1.259, -1.78], [3.777, 3.777, -1.78], [1.259, 1.259, -1.78], [1.259, 3.777, -1.78], [3.777, 2.518, -0.89], [3.777, 5.036, -0.89], [1.259, 2.518, -0.89], [1.259, 5.036, -0.89], [0.0, 0.0, 0.0], [0.0, 2.518, 0.0], [2.518, 0.0, 0.0], [2.518, 2.518, 0.0], [0.0, 1.259, 0.89], [0.0, 3.777, 0.89], [2.518, 1.259, 0.89], [2.518, 3.777, 0.89], [1.259, 3.777, 1.78], [1.259, 1.259, 1.78], [3.777, 3.777, 1.78], [3.777, 1.259, 1.78], [1.259, 0.0, 2.67], [1.259, 2.518, 2.67], [3.777, 0.0, 2.67], [3.777, 2.518, 2.67], [2.518, 2.518, 3.561], [2.518, 0.0, 3.561], [5.036, 2.518, 3.561], [5.036, 0.0, 3.561], [-0.001, 3.777, 4.445], [5.035, 1.258, 4.445], [2.516, 3.776, 4.455], [2.518, 1.259, 4.455], [3.788, 3.775, 5.339], [3.79, 1.26, 5.34], [1.246, 1.259, 5.339], [1.245, 3.775, 5.34], [3.789, 2.518, 6.23], [3.79, 5.035, 6.227], [1.247, 2.516, 6.229], [1.244, 5.035, 6.226], [2.517, 5.034, 7.065], [2.518, 2.517, 7.069], [5.035, 5.035, 7.17], [5.036, 2.516, 7.172], [2.519, 3.777, 7.92], [2.518, 1.257, 7.919], [5.034, 1.256, 8.098], [5.035, 3.777, 8.096], [3.699, 3.775, 8.91], [3.697, 1.256, 8.91], [1.338, 3.776, 8.906], [1.337, 1.257, 8.906], [1.712, 5.034, 9.712], [3.324, 5.033, 9.712], [1.71, 2.516, 9.711], [3.331, 2.516, 9.716], [3.79, 2.52, 10.984], [1.261, 2.513, 10.983], [1.257, 5.037, 10.988], [3.778, 5.031, 10.992], [2.523, 5.034, 13.682], [5.031, 5.036, 14.795], [1.293, 2.517, 14.939], [3.731, 2.517, 14.942], [2.509, 5.034, 16.109], [2.51, 2.516, 17.435], [5.028, 1.255, 17.432], [5.028, 3.776, 17.433], [2.51, 5.033, 18.678], [1.261, 2.515, 19.98], [3.758, 2.515, 19.979], [5.028, 5.033, 19.979], [2.51, 5.032, 21.278], [2.51, 2.515, 22.525], [5.027, 1.254, 22.524], [5.027, 3.776, 22.524]]}}], "notes_on_the_results": {"notes": ["at electron barriers under 0.36 eV the Fermi level is inside r²SCAN's own conduction band, whose electrons may hold the barrier up", "the search could add or remove atoms at the chemical potentials given, as if from a reservoir, and the interface energy includes what that gained; had the two crystals been their only source, with pure elements left over, the same cells would give −2.08 J/m², or less if those elements reacted in turn"]}, "run_times": ["structure search with the learned potential PET-MAD (117 atoms): 1,006 s on 16 vCPUs (AMD EPYC).", "r²SCAN relaxation in our DFT code (117 atoms): 754 s on 16 vCPUs (AMD EPYC).", "r²SCAN single point in our DFT code (117 atoms): 516 s on 16 vCPUs (Intel Xeon)."]}